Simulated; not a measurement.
{"formula": "Ca4Al6O13", "space_group": "I-43m", "property": "Seebeck coefficient against doping and temperature", "of": {"carriers": "electrons"}, "method": {"name": "Boltzmann equation at a constant relaxation time, on HSE06's bands with spin–orbit coupling, as our own script fitted them to its levels and r²SCAN's", "program": "The DFT code and BoltzTraP2 26.3.1"}, "notes": ["BoltzTraP2 interpolated the bands from 26 k-points that symmetry leaves distinct, and misses further points near the edges by about 1 meV.", "Each mass is that of one parabolic band with as many electrons and the same conductivity or Seebeck coefficient.", "While one sign of carrier conducts, the coefficient depends on how the relaxation time changes with energy, and not on its length. The second set of values has scattering in proportion to the density of states, which in doped crystals missed measurements by more, nearly always falling short, and sometimes had the wrong sign.", "The highest power factor is sought among the dopings of 10¹⁷ to 10²¹ per cm³ that give the coefficient the carriers' own sign, and leave the Fermi level within 0.5 eV of the gap.", "Doping only moves the Fermi level in the static crystal's bands, which is crude at 10²¹ per cm³. Phonon drag and polarons are left out, and whether the crystal can be so doped or so heated isn't calculated.", "The remaining notes are on the crystal's structure and ground state.", "The gap in r²SCAN is typically 20 to 30% too narrow, by our tests."], "caution": "Some of these results are doubtful; see the notes after them.", "structure": {"cell": {"a": 8.795}, "sites": [["Ca", "8c", 0.1538, 0.1538, 0.1538], ["Al", "12d", 0.25, 0.5, 0], ["O", "2a", 0, 0, 0], ["O", "24g", 0.1397, 0.1397, 0.4101]], "relaxed_in": "r²SCAN", "starting_structure": "a calculated one from the Materials Project"}, "values": {"net_doping_per_cm3": [1e+18, 1e+19, 1e+20, 1e+21], "seebeck_coefficient_microvolt_per_K": {"300 K": [-398, -208, -66, null], "600 K": [-488, -292, -120, null], "900 K": [-541, -344, -161, null]}, "seebeck_coefficient_with_scattering_by_density_of_states_microvolt_per_K": {"300 K": [-349, -166, -43, null], "600 K": [-440, -246, -85, null], "900 K": [-492, -296, -119, null]}, "conductivity_over_relaxation_time_1e18_per_ohm_m_s": {"300 K": [0.058, 0.58, 5.6, null], "600 K": [0.057, 0.57, 5.6, null], "900 K": [0.056, 0.56, 5.5, null]}, "fermi_level_above_the_conduction_band_bottom_eV": {"300 K": [-0.05, 0.02, 0.16, null], "600 K": [-0.16, -0.04, 0.15, null], "900 K": [-0.29, -0.11, 0.12, null]}, "conductivity_mass_in_electron_masses": {"300 K": [0.48, 0.48, 0.5, null], "600 K": [0.49, 0.49, 0.51, null], "900 K": [0.5, 0.51, 0.52, null]}, "seebeck_mass_in_electron_masses": {"300 K": [0.48, 0.48, 0.48, null], "600 K": [0.48, 0.48, 0.48, null], "900 K": [0.48, 0.48, 0.48, null]}, "highest_power_factor_over_relaxation_time_1e10_W_per_m_K2_s": {"300 K": 2.9, "600 K": 8.0, "900 K": 14}, "doping_at_that_power_factor_per_cm3": {"300 K": 3e+19, "600 K": 8e+19, "900 K": 1e+20}, "seebeck_coefficient_at_that_power_factor_microvolt_per_K": {"300 K": -130, "600 K": -132, "900 K": -135}, "gap_of_these_bands_eV": 5.55}, "ground_state": {"method": "r²SCAN", "program": "dft", "energy_above_hull_meV_per_atom": 38, "magnetic_order": "none"}, "notes_on_the_results": {"notes": ["The bands are r²SCAN's, corrected by a fit to HSE06's own levels at 29 k-points. Near the edges the fit misses a point that is left out of it by about 1 meV, on average.", "The bands have a gap of 5.55 eV, against a gap of 4.51 eV in r²SCAN with spin–orbit coupling.", "Within 0.3 eV of their bottom, the conduction bands have minima at Γ (one valley).", "A null Seebeck coefficient at one doping is where the Fermi level would lie over 0.5 eV beyond the gap, which wasn't calculated.", "The remaining notes are on the crystal's structure and ground state.", "Learned potentials relaxed some other structures of this formula and put them higher, and DFT didn't calculate them, so one may still be lower."], "on_the_method": {"known_error": "In our only tests with gaps over 1 eV in r²SCAN, on three oxides and TiCoSb, whose gaps reach 2.2 eV, it fell short of all 14 measured coefficients, typically by a third."}}, "run_times": {"this_property": ["r²SCAN+SOC single point with band energies, 4 runs (23 atoms, 3×3×3 k-mesh): from 13 s (bands at 4 k-points) to 42 s (bands at 40 k-points) on 16 vCPUs (AMD EPYC), summing to 87 s.", "Gaussian-process model of a hybrid's correction to the bands, 3 runs: 1 to 2 s each on 4 vCPUs (AMD EPYC), summing to 5 s.", "HSE06+SOC single point with band energies, 3 runs (23 atoms, 3×3×3 k-mesh, light settings): from 2.4 min to 2.6 min (both of those: bands at 9 k-points) on 32 vCPUs (AMD EPYC), summing to 7.5 min.", "BoltzTraP2, band interpolation and Boltzmann transport (23 atoms, 40 bands, 26 irreducible k-points): 11 s on 4 vCPUs (AMD EPYC).", "BoltzTraP2, band interpolation and search for valleys (23 atoms, 40 bands, 26 irreducible k-points): 4 s on 4 vCPUs (AMD EPYC).", "Together these used 4.4 vCPU-hours."]}}